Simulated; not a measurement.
{"property": "capture of carriers at a defect's level", "host": "β-Si₃N₄", "formula": "Si3N4", "space_group": "P6_3/m", "defect": "Mg on a site of Si next to Mg on a site of Si", "symbol": "Mg_Si–Mg_Si", "level": "(-1/-2)", "method": "Every value is calculated by DFT, and not measured, in our plane-wave PAW DFT code. Each is under its method's name: the screened hybrid HSE06; DD-r²SCAN, which is r²SCAN with a share of 1/ε∞ = 0.248 of unscreened exact exchange; the middle-range hybrid HISS; or plain r²SCAN, whose gap is too narrow. The cell has 168 sites, on r²SCAN's lattice, with one mean-value k-point and smooth cutoffs centred on 480 eV (HSE06 and HISS) and 510 eV (DD-r²SCAN and r²SCAN). Each charge's start came from a search of many sites, shapes and spins in r²SCAN and HSE06, on an earlier build. HSE06 relaxed those starts. To find two states that a downhill path joins, one charge's structure is then given the other charge and relaxed. Each method relaxed both states at those spins, and followed each along the line through the minima, with closed shells kept unpolarised. Lower electronic states were searched for at both minima's structures, and not at the other points. The points take a looser SCF tolerance than the default, which moved a test's energy by under 0.2 meV. Where the carrier leaves its orbital on the defect, the difference of the two curves is extended as a straight line. Levels have Kumagai and Oba's correction (Phys. Rev. B 89, 195205), and count from that method's own band edges. The ions beyond the cell are added, as a second vibration that a point charge displaces, to the relaxation energies, Huang–Rhys factors, light, barriers and cross-sections. Cross-sections follow Alkauskas, Yan and Van de Walle (Phys. Rev. B 90, 075202), on each method's anharmonic curves. All take HSE06's electron–phonon coupling with the bands within 26 meV of the edge, uncorrected for the cell's charge, and a point charge's Sommerfeld factor at HSE06's harmonic mean mass. That analysis is by our own code. There is no spin–orbit coupling, dispersion term, vibrational entropy or narrowing of the gap by vibrations.", "lab_check": {"result": "This kind missed most of the marks that were set before it was compared with measurements. Only its levels passed. The figures are HSE06's, mostly for Si, Ge and GaN, and no gate oxide or silicon nitride was checked.", "levels": "Passed in HSE06 and DD-r²SCAN, and missed in the other two. 55 of 57 were found, and missed by 0.13 eV on average (10% of the gap), and by up to 0.67. DD-r²SCAN's missed by 0.13, HISS's by 0.18 and r²SCAN's by 0.28. Differences within a host missed by 0.14 eV, which is 90% of their mean size, though those over 0.2 eV had the right sign in 93% of pairs. The only three in oxides (Ga₂O₃ and ZnO) were all about 0.4 eV too shallow (34 to 71% of their depth). HSE06's gaps of GaN and AlN are 8% too narrow, and the other hybrids' 5 to 16% too wide. Oxides' gaps may be further off.", "relaxation_energies": "Missed. 20 were too large by 0.17 eV on average (53% of the measured mean), as an offset and not a factor, and the other hybrids' were larger still. In GaN about 0.07 eV of that comes from how the measured ones are defined. Changes within a host were good to 28%, and those over 0.1 eV had the right sign in 96% of pairs. Ten phonon energies were 37% too low, largely as they leave out the ions beyond the cell.", "light": "Missed. All 16 energies were too low, by 0.45 eV on average (17%; DD-r²SCAN's missed by 12% and HISS's by 11%) and by up to 1.3 in ZnO, though changes over 0.2 eV within a host all had the right sign. Ten widths in GaN were within 11% on average, but their order was unreliable.", "cross_sections": "Missed badly. 30 of 44 got a value. The 16 that release under three times their relaxation energy were off by a median factor of 10, and by up to 10⁵. The other 14 were off by a median factor of about 6,000, and by up to 10¹⁰ or more, nearly all too low, as were all 7 at attractive centres.", "barriers": "Missed. The cross-sections' own had a value for only 11, which missed by 0.02 eV on average, or as much as their size. Of the 16 classical barriers on the curves, 8 were under 0.1 eV, and the rest were 0.12 to 2.3 eV. So a high barrier or a small cross-section here doesn't show that the real capture is slow."}, "known_error": "A random sample, of 69 levels of 25 defects, was repeated in HSE06 in a cell about twice as large, at one k-point. In gaps over 2 eV the levels moved by 0.3% of the gap on average, the relaxation energies by 1.5% of their mean and the barriers by 5% of theirs. In narrower gaps those were 1.3%, 7% and 27%, the last mostly in a few cases. Cross-sections typically moved under twofold, but at worst by over 10⁵ (in Ge). By the later, fuller set of those repeats, about one in nine distances between the minima, and one in seven Huang–Rhys factors, moved by 10% or more. Searching 26 crossings in all coordinates changed their barriers by about 20% of their mean, and lowered 5 by over 0.1 eV. In a small cell, VASP's HSE06 repeated 172 sums of the two relaxation energies to 0.3% of their mean in the wider gaps, and to 0.5% in the narrower. In one more it ended in another electronic state, and was 55% higher. A barrier that rests on an extended curve is rough. Searching 61 defects again, with three times the random moves, found a lower state at 7 of their 183 stable charges (4%).", "definitions": "Q is the mass-weighted distance along the straight line from the higher charge's minimum (x = 0) to the lower's (x = 1). A charge's relaxation energy is its energy at the other's structure above its own minimum. Its phonon energy is from the cell's curvature along Q about that minimum, and its Huang–Rhys factor counts the phonons in its relaxation. A barrier on the curves is the least classical energy at which the two states meet, with the carrier at its band's edge. Tunnelling or a crossing off the line can make a real activation energy far lower, and a repulsive centre's field adds to it. Marcus's is (released − λ)²/4λ, for the mean relaxation energy λ, where the two are within twofold. A capture is inverted if it releases more than the final charge's relaxation energy. Light's energies are vertical ones, between the level and that band's edge. They're given where they lie in the gap and both charges keep the carrier on the defect, and don't show that it glows. A width is at half height, for a Gaussian. It takes one vibration along the line for all those in the cell, and so is narrower than they would give wherever soft and stiff ones both take part. A cross-section is for direct capture by many phonons alone, into one final structure, and is the coefficient over √(3kT/m), with the density-of-states mass. It leaves out capture through excited or hydrogen-like states, other vibrations, Auger capture and light, so a real one can be far larger. The carrier is taken to be in its band, though many oxides trap holes by themselves. A host's atom between the sites, with an empty site beside it, has sometimes just swung aside by about 1 Å, with its bonds whole. A small v is a vacancy.", "notes_with_values_in_HSE06_unless_they_name_another_method": ["Some of these results are doubtful; see the notes after them."], "band_gap_eV": {"HSE06": 5.77, "DD-r²SCAN": 6.95, "HISS": 6.62, "r²SCAN": 4.99}, "level_above_valence_band_eV": {"HSE06": 1.0, "DD-r²SCAN": 1.55, "HISS": 1.43, "r²SCAN": 0.71}, "distance_between_the_minima_u½Å": {"HSE06": 1.14, "DD-r²SCAN": 1.25, "HISS": 1.27, "r²SCAN": 0.38}, "longest_move_of_an_atom_Å": {"HSE06": 0.1, "DD-r²SCAN": 0.1, "HISS": 0.11, "r²SCAN": 0.03}, "part_of_each_relaxation_energy_from_ions_beyond_the_cell_eV": 0.21, "states": [{"charge": -1, "net_spin_μB": 1, "structure_in_HSE06": "One Mg lies on a 4-fold site of Si, with 4 N at 1.92 to 2.02 Å. One Mg lies on a 4-fold site of Si, with 4 N at 1.93 to 2.04 Å. Those two atoms are 3.04 Å apart. Of the host's other atoms, these have drawn together: N–N from 2.91 to 1.55 Å.", "relaxation_is_a_rough_one_from_an_extended_curve_in": "HSE06, DD-r²SCAN and HISS", "relaxation_energy_eV": {"HSE06": 0.42, "DD-r²SCAN": 0.67, "HISS": 0.85, "r²SCAN": 0.26}, "phonon_energy_meV": {"HSE06": 45, "DD-r²SCAN": 56, "HISS": 60, "r²SCAN": 55}, "Huang_Rhys_factor": {"HSE06": 6.3, "DD-r²SCAN": 9.8, "HISS": 12.0, "r²SCAN": 2.6}}, {"charge": -2, "net_spin_μB": 0, "structure_in_HSE06": "One Mg lies on a 4-fold site of Si, with 4 N at 1.92 to 2.05 Å. One Mg lies on a 4-fold site of Si, with 4 N at 1.93 to 2.04 Å. Those two atoms are 3.03 Å apart. Of the host's other atoms, these have drawn together: N–N from 2.91 to 1.55 Å.", "relaxation_energy_eV": {"HSE06": 0.73, "DD-r²SCAN": 0.94, "HISS": 1.01, "r²SCAN": 0.28}, "phonon_energy_meV": {"HSE06": 59, "DD-r²SCAN": 65, "HISS": 67, "r²SCAN": 66}, "Huang_Rhys_factor": {"HSE06": 10.0, "DD-r²SCAN": 13.0, "HISS": 14.0, "r²SCAN": 2.7}}], "electron_capture": {"reaction": "Mg_Si–Mg_Si(-1) + e⁻ → Mg_Si–Mg_Si(-2)", "centre": "repulsive", "energy_released_eV": {"HSE06": 4.77, "DD-r²SCAN": 5.41, "HISS": 5.19, "r²SCAN": 4.28}, "barrier_rests_on_an_extended_curve_in": "r²SCAN", "barrier_on_the_curves_eV": {"HSE06": "over 2.5", "DD-r²SCAN": "over 2.5", "HISS": "over 2.5", "r²SCAN": "over 2.5"}, "Marcus's_barrier_eV": {"HSE06": "over 2.5", "DD-r²SCAN": "over 2.5", "HISS": "over 2.5", "r²SCAN": "over 2.5"}, "emitted_light_eV": {"HSE06": 4.04, "DD-r²SCAN": 4.47, "HISS": 4.18, "r²SCAN": 3.99}, "its_width_at_0_K_eV": {"HSE06": 0.6, "DD-r²SCAN": 0.65, "HISS": 0.67, "r²SCAN": 0.43}, "absorbed_light_that_frees_the_carrier_eV": {"r²SCAN": 4.54}, "doubts_on_the_cross_section": "In HSE06 the capture releases over three times its relaxation energy, where one vibration gives far too little, and other routes usually take over.", "direct_multiphonon_cross_section_at_300_K_cm²": {"HSE06": "under 1e-24", "DD-r²SCAN": "under 1e-24", "HISS": "under 1e-24", "r²SCAN": "under 1e-24"}, "in_HSE06": {"coupling_eV_per_u½Å": 0.0081, "coupling_taken_at": "Mg_Si–Mg_Si(-1)", "Sommerfeld_factor_at_300_K": 0.0019}}, "hole_capture": {"reaction": "Mg_Si–Mg_Si(-2) + h⁺ → Mg_Si–Mg_Si(-1)", "centre": "attractive", "energy_released_eV": {"HSE06": 1.0, "DD-r²SCAN": 1.55, "HISS": 1.43, "r²SCAN": 0.71}, "barrier_rests_on_an_extended_curve_in": "HSE06, DD-r²SCAN, HISS and r²SCAN", "barrier_on_the_curves_eV": {"HSE06": "0.1 to 0.3, by where the extension begins", "DD-r²SCAN": "0.2 to 0.4, by where the extension begins"}, "Marcus's_barrier_eV": {"HSE06": 0.08, "DD-r²SCAN": 0.17, "HISS": 0.07, "r²SCAN": 0.18}, "emitted_light_eV": {"r²SCAN": 0.45}, "absorbed_light_that_frees_the_carrier_eV": {"HSE06": 1.73, "DD-r²SCAN": 2.48, "HISS": 2.44, "r²SCAN": 0.99}, "doubts_on_the_cross_section": "An attractive centre often captures much faster through its hydrogen-like states. A value over 4.2e-14 cm² passes what s-wave scattering allows at 300 K, so it only shows that the capture is very fast.", "direct_multiphonon_cross_section_at_300_K_cm²": {"HISS": 1.7e-12, "r²SCAN": 2.3e-13}, "in_HSE06": {"coupling_eV_per_u½Å": 0.28, "coupling_taken_at": "Mg_Si–Mg_Si(-1)", "Sommerfeld_factor_at_300_K": 41.0}}, "agreement_between_methods": {"the_level_lies": {"in the gap's lower half": "HSE06, DD-r²SCAN, HISS and r²SCAN"}, "the_lower_barrier_on_the_curves_is": {"the hole's": "HISS and r²SCAN"}, "the_electron's_capture_is": {"inverted": "HSE06, DD-r²SCAN, HISS and r²SCAN"}, "the_hole's_capture_is": {"inverted": "HSE06, DD-r²SCAN, HISS and r²SCAN"}, "range_of_λ_among_the_hybrids_as_percent_of_its_mean": 46}, "atoms_in_HSE06": {"orbital_that_takes_the_carrier": "By Löwdin's projections at x = 0.5 and one k-point, which can make like atoms differ, it has 39% on N7 (mostly p), 13% on N5 (mostly p) and 5% on N3 (mostly p), and 9% on the half of the atoms that is furthest from the defect.", "bonds_and_near_distances_that_change_most_Å_from_-1_to_-2": ["N7–Mg1 2.019 → 1.943", "Si1–N7 1.734 → 1.664", "Si2–N7 1.731 → 1.665", "N4–Mg2 1.930 → 1.967", "N6–Mg1 2.014 → 2.050", "N8–Si1 1.751 → 1.778"], "columns": "atom | place at x = 0, in Å from the defect's middle | move to x = 1, in Å | moments at x = 0 and 1, in μB | Bader charges likewise", "nearest_atoms": ["Mg1 | -0.52 1.43 0.00 | -0.08 0.01 0.01 | 0.01 0.00 | 1.69 1.69", "Mg2 | 0.52 -1.43 0.00 | -0.05 0.03 -0.01 | 0.00 0.00 | 1.70 1.70", "N1 | -0.62 2.41 -1.65 | 0.06 0.01 0.00 | 0.02 0.00 | -2.37 -2.39", "N2 | -0.74 2.47 1.59 | 0.06 0.02 0.02 | 0.01 0.00 | -2.37 -2.38", "N3 | -0.41 -1.96 1.60 | 0.04 -0.07 0.01 | 0.04 0.00 | -2.35 -2.38", "N4 | 2.29 -2.19 -0.01 | -0.01 0.03 0.00 | 0.00 0.00 | -2.38 -2.38", "N5 | -0.43 -1.86 -1.63 | 0.05 -0.09 -0.03 | 0.09 0.00 | -2.31 -2.39", "N6 | 0.97 0.37 0.85 | -0.02 0.02 0.00 | 0.00 0.00 | -1.52 -1.52", "N7 | -2.09 0.16 -0.03 | 0.01 0.02 0.00 | 0.56 0.00 | -1.88 -2.39", "Si1 | -2.85 -0.26 1.48 | 0.02 0.03 -0.07 | 0.03 0.00 | 3.19 3.19", "Si2 | -2.85 -0.25 -1.52 | 0.03 0.03 0.07 | 0.03 0.00 | 3.19 3.19", "N8 | -2.01 0.30 2.91 | 0.00 0.01 -0.01 | 0.00 0.00 | -2.39 -2.39"]}, "curves_in_HSE06": {"columns": "x | Q in u½Å | the cell's energy in eV above its own minimum, of Mg_Si–Mg_Si(-1) | of Mg_Si–Mg_Si(-2). Brackets mark a point that the curve leaves out, as one charge's electrons are changing their state there or before it, and a dash one that wasn't obtained.", "points": ["-2.54 | -2.90 | 2.597 | 6.000", "-1.88 | -2.15 | 1.401 | 4.074", "-1.26 | -1.44 | 0.612 | 2.573", "-0.73 | -0.83 | 0.193 | 1.531", "0.00 | 0.00 | 0.000 | 0.527", "0.25 | 0.29 | 0.018 | 0.299", "0.50 | 0.57 | 0.061 | 0.134", "0.75 | 0.86 | 0.116 | 0.034", "1.00 | 1.14 | (0.181) | 0.000", "1.51 | 1.72 | (0.409) | 0.146", "2.03 | 2.31 | (0.895) | 0.609", "2.54 | 2.90 | (1.698) | 1.411", "3.07 | 3.51 | (2.892) | 2.612"]}, "host_crystal": {"primitive_cell_Å": ["0.0000 0.0000 -2.9061", "3.8027 -6.5865 0.0000", "-7.6055 0.0000 0.0000"], "supercell_matrix": [[0, 2, 1], [0, 1, -1], [-4, -1, 0]], "nearest_image_Å": 13.2, "means_over_directions_in_r²SCAN": {"optical_permittivity": 4.02, "static_permittivity": 7.75, "mean_longitudinal_optical_phonon_meV": 130}, "masses_of_one_band_and_valley_in_HSE06": {"electron": {"density_of_states": 0.71, "harmonic_mean": 0.47}, "hole": {"density_of_states": 1.0, "harmonic_mean": 0.96}}}, "notes_on_the_results": {"notes_with_values_in_HSE06_unless_they_name_another_method": ["This Mg_Si–Mg_Si(-1) lies 0.50 eV above the lowest that was found at that charge, and so is metastable. The level between the two charges' lowest states is at 1.50 eV from the valence band's edge."]}, "run_times": ["HSE06 relaxation and search for lower electronic states in our DFT code, 4 runs (168 atoms): 17 to 26 s each on one H100.", "HSE06 in our DFT code: both charges' relaxations, the points of both curves, and the searches for lower electronic states (168 atoms): 126 s on one H100.", "HSE06 relaxation of the perfect supercell, and band edges in the primitive cell, in our DFT code (168 atoms): 27 s on one H200.", "HSE06 electron–phonon couplings with the band edges in our DFT code (168 atoms): 122 s on one H100.", "DD-r²SCAN in our DFT code: both charges' relaxations, the points of both curves, and the searches for lower electronic states (168 atoms): 151 s on one H100.", "DD-r²SCAN relaxation of the perfect supercell, and band edges in the primitive cell, in our DFT code (168 atoms): 17 s on one H200.", "HISS in our DFT code: both charges' relaxations, the points of both curves, and the searches for lower electronic states (168 atoms): 154 s on one H100.", "HISS relaxation of the perfect supercell, and band edges in the primitive cell, in our DFT code (168 atoms): 37 s on one H200.", "r²SCAN in our DFT code: both charges' relaxations, the points of both curves, and the searches for lower electronic states (168 atoms): 453 s on 32 vCPUs (AMD EPYC 9755).", "r²SCAN relaxation of the perfect supercell, and band edges in the primitive cell, in our DFT code (168 atoms): 12 s on 32 vCPUs (AMD EPYC)."]}